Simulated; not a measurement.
{"material": "amorphous Ga₈₃Zr₁₇ oxide", "nominal_atomic_percent": {"Ga": 32.11, "O": 61.32, "Zr": 6.58}, "how_its_cells_were_made": "The learned potential PET-MAD-S 1.6 cooled 6 melts of about 100 atoms (starting temperature 2800 to 3200 K) at 61 to 71 K/ps, with its pressure corrected to DFT's, to 45% of their starting temperature, and then to 300 K in a few ps. VASP, in r²SCAN+rVV10 without spin, then relaxed each glass's atoms and volume at 0 K. Springs kept the hot anions from pairing. So fast a quench leaves more disorder than a real glass has, and the composition may really crystallise or unmix.", "cell": "Number 3 of 6. One cell's values scatter about the glass's.", "atoms_in_the_cell": {"Ga": 32, "O": 62, "Zr": 7}, "structure": {"method": "A learned potential's quench, last relaxed in r²SCAN+rVV10 by our DFT code.", "cubic_cell_side_angstrom": 10.684, "positions_angstrom": {"Ga": [[1.8, 9.8, 1.95], [4.17, 1.08, 3.11], [1.11, 2.08, 9.85], [6.89, 1.98, 1.44], [0.18, 5.4, 3.97], [8.88, 4.23, 8.14], [3.4, 9.1, 4.67], [2.32, 3.34, 4.39], [3.48, 0.75, 9.05], [7.73, 5.65, 5.38], [0.14, 8.48, 4.19], [3.64, 5.23, 8.97], [3.19, 5.86, 5.85], [0.61, 2.01, 2.69], [5.14, 4.38, 3.41], [7.59, 7.17, 10.12], [7.29, 9.79, 0.7], [3.64, 6.8, 2.29], [8.43, 4.71, 1.03], [8.3, 8.44, 5.29], [4.15, 3.06, 0.59], [4.5, 9.5, 0.69], [8.28, 3.18, 4.05], [5.63, 4.01, 6.59], [9.04, 0.51, 4.75], [2.25, 7.87, 10.13], [1.45, 0.87, 6.44], [9.88, 10.68, 0.68], [6.18, 7.46, 2.91], [6.12, 6.94, 7.5], [6.12, 10.07, 8.73], [6.38, 4.25, 9.54]], "O": [[9.37, 9.41, 8.12], [7.16, 8.87, 9.74], [2.36, 1.63, 3.61], [9.68, 1.91, 3.64], [3.45, 4.69, 0.05], [1.18, 3.87, 9.34], [3.16, 7.68, 5.95], [9.05, 9.05, 0.99], [8.19, 4.14, 9.89], [10.52, 7.02, 3.08], [2.24, 5.75, 2.39], [6.37, 6.13, 9.2], [9.88, 2.75, 7.75], [5.31, 5.86, 2.32], [5.61, 0.0, 10.47], [9.37, 7.05, 9.67], [9.2, 4.75, 4.62], [5.44, 8.62, 7.59], [6.61, 4.32, 4.52], [7.53, 10.03, 5.67], [3.59, 7.06, 8.91], [4.23, 3.06, 2.43], [10.11, 7.86, 5.78], [5.95, 3.04, 0.2], [7.45, 7.17, 4.17], [3.1, 1.84, 10.42], [4.56, 10.6, 4.65], [7.43, 4.42, 7.03], [7.88, 6.49, 1.13], [4.98, 3.94, 8.44], [3.55, 7.91, 0.85], [5.08, 2.45, 5.93], [5.98, 1.09, 2.69], [10.11, 5.48, 7.58], [0.98, 8.81, 0.64], [1.3, 5.37, 5.46], [7.81, 7.08, 6.69], [7.21, 0.72, 7.96], [2.41, 10.03, 6.2], [9.35, 9.55, 3.94], [1.14, 6.43, 10.57], [3.48, 10.51, 1.86], [1.81, 9.03, 3.65], [3.26, 9.64, 9.66], [7.82, 3.44, 2.19], [10.3, 0.51, 6.21], [7.69, 1.8, 5.18], [6.08, 8.81, 1.68], [1.83, 1.2, 8.26], [0.4, 0.29, 2.01], [1.36, 8.21, 8.36], [10.32, 0.85, 9.8], [2.74, 4.93, 7.42], [4.62, 0.21, 7.73], [5.15, 5.82, 6.4], [3.7, 4.54, 4.6], [0.93, 3.84, 3.23], [1.57, 2.66, 5.96], [0.87, 2.68, 0.95], [8.12, 0.77, 0.8], [10.15, 5.16, 1.29], [4.41, 7.88, 3.61]], "Zr": [[0.9, 4.1, 7.3], [5.98, 0.72, 5.96], [10.18, 7.28, 0.94], [9.24, 0.66, 7.98], [10.22, 7.65, 7.85], [1.42, 4.68, 0.89], [3.31, 8.81, 7.66]]}}, "density": {"method": "The volume that VASP's r²SCAN+rVV10 gave after the learned potential's quench.", "known_error": "It was 4% from the measured density (root mean square) in 45 oxide glasses and dense films.", "g_per_cm3": 5.26}, "thermal_conductivity": {"method": "Calculated by the harmonic theory of Allen and Feldman, in r²SCAN+rVV10 without spin, by our plane-wave PAW DFT code. That relaxed the cell's atoms again at its volume, to 0.003 eV/Å, and found its force constants by perturbation theory, at 500 eV and Γ. They were interpolated to 4×4×4 wavevectors, with the long-ranged forces of the Born charges. A mode's diffusivity sums its couplings to the others by the heat flux, and we gave that sum's delta function a Gaussian's standard deviation of 1.1 meV, which is four spacings of the lower half of the modes. The modes have Bose–Einstein statistics, and the structure is frozen at every temperature. Anharmonicity, the long free paths of sound waves, any electrons' heat and a film's interfaces are left out.", "known_error": "It usually reads low, and it failed its check on films. For about 55 bulk oxide glasses at room temperature, it gave a median 0.8 of the measured value, and 0.65 to 1.1 for eight in ten. About a quarter of those were measured as diffusivities, which we multiplied by our own heat capacities. For 19 oxide and nitride films the median was 0.8 too, but that range was 0.5 to 1.6, and it predicted the changes between one laboratory's films no better than assuming none. In–Zn and In–Ga–Zn oxides read 0.45 to 0.75, and no oxide of Hf or Zr could be checked. Other temperatures are nearly unchecked, and the cold values can be much lower still, as Si₃N₄'s was at 100 K.", "at_300_k_w_per_m_k": 0.955, "along_x_y_and_z_at_300_k_w_per_m_k": [0.977, 0.977, 0.912], "by_temperature_w_per_m_k": {"100 K": 0.503, "150 K": 0.686, "200 K": 0.809, "250 K": 0.894, "300 K": 0.955, "400 K": 1.03, "500 K": 1.07, "600 K": 1.1}}, "dielectric_response": {"method": "Perturbation theory in r²SCAN+rVV10 by our DFT code, on a shifted 2×2×2 mesh, with the ions' part from the harmonic modes at Γ. One soft mode can dominate that part in a cell.", "known_error": "These weren't themselves checked against measurements. In 356 oxide cells both constants were a median 2% above those of a method in VASP, whose static constant erred by about 25% against measured oxides. That one was 1.6 to 1.8 times too high for five of nine films with much La or Zr, and only 0.4 to 0.6 of the four highest measured constants, those of Nb₂O₅, SrTa₂O₆, LaLuO₃ and a bismuth borate.", "electronic_dielectric_constant": 3.77, "static_dielectric_constant": 13.5, "mean_born_charges_e": {"Ga": 3.0, "O": -2.11, "Zr": 4.98}}, "run_times": ["r²SCAN+rVV10 relaxation, perturbation theory with a field and Allen–Feldman sums in our DFT code (101 atoms): 632 s on 16 vCPUs (AMD EPYC)."]}